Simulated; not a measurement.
{"formula": "BaCa6O(PO4)4", "space_group": "R-3m", "property": "lattice thermal conductivity", "of": {"temperature_K": 300}, "method": {"name": "harmonic phonons by finite displacements in r²SCAN", "program": "Our DFT code for the forces and phonopy 4.13 for the interpolation, with our own scripts for the force constants and sums", "known_error": "In our tests of r²SCAN, 11 of 136 crystals with a measured structure had an imaginary mode, and in 7 crystals whose lowest mode was at 20i to 73i cm⁻¹, VASP's lay within 9 cm⁻¹ of it."}, "notes": ["Wavevectors q are in the reciprocal axes of the conventional cell.", "The remaining notes are on the crystal's structure and ground state.", "A measured crystal that otherwise matches it is reported with a distortion to a lower symmetry, which the calculated one lacks.", "The gap in r²SCAN is typically 20 to 30% too narrow, by our tests."], "caution": "Some of these results are doubtful; see the notes after them.", "structure": {"cell": {"a": 7.095, "c": 25.053}, "sites": [["Ba", "3a", 0, 0, 0], ["Ca", "18h", 0.1553, 0.8447, 0.4361], ["P", "6c", 0, 0, 0.1334], ["P", "6c", 0, 0, 0.317], ["O", "3b", 0, 0, 0.5], ["O", "6c", 0, 0, 0.1951], ["O", "6c", 0, 0, 0.3792], ["O", "18h", 0.1173, 0.8827, 0.7048], ["O", "18h", 0.1187, 0.8813, 0.1146]], "relaxed_in": "r²SCAN", "starting_structure": "a calculated one from the Open Quantum Materials Database"}, "values": {"conductivity_W_per_m_K": null}, "ground_state": {"method": "r²SCAN", "program": "our DFT code", "energy_above_hull_meV_per_atom": 0, "magnetic_order": "none"}, "notes_on_the_results": {"notes": ["No conductivity was calculated, since the Boltzmann equation needs every phonon to be real.", "There are imaginary modes at 1 of the 4 wavevectors that were calculated. The lowest calculated mode is 46i cm⁻¹ at q = (0, 1/2, 1). It has 73% of its kinetic energy on O and 25% on Ca. O moves furthest. So the crystal would distort at 0 K, unless zero-point motion prevents it. Heat can make such a structure stable, which harmonic phonons can't show."]}, "run_times": {"this_property": ["Our DFT code, r²SCAN single point (28 atoms, 32 k-points): 12 s on 4 vCPUs (AMD EPYC).", "Our DFT code, r²SCAN single point, 87 runs: from 8 s (28 atoms, 32 k-points) to 21 s (56 atoms, 16 k-points) on 16 vCPUs, summing to 21 min.", "Our DFT code, r²SCAN DFPT permittivity and Born charges with their ground state (28 atoms, 25 k-points, further k-points of its own for the field's response): 13 s on 16 vCPUs (AMD EPYC).", "phonopy, phonon spectrum and thermal properties from given force constants (28 atoms): 9 s on 4 vCPUs (AMD EPYC).", "phonopy, phonon density of states from given force constants (28 atoms): 8 s on 4 vCPUs (Intel Xeon).", "Together these used 5.8 vCPU-hours."]}}